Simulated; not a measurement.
{"series": "Permittivity and gap: rutile TiO₂ with n times 1 Dy for Ti and 1 Ta for Ti, in the lowest arrangement found, stress-free", "what_changes": "the share", "about": "These values are gathered from the members' own records, and the series may have further members that aren't given here. A pair of members is compared in the methods that have both. The methods disagree on it if two put it in opposite orders, each by more than any stated margin, and it's otherwise too close to tell if one is within that margin. Signs are counted likewise. A percentage is null where the mean size is within the margin. Agreement between methods doesn't show that they're right.", "quantities": [{"quantity": "1000 over the mean static permittivity", "methods_and_checks": [{"for": ["n = 0"], "about": "DFT in VASP at 0 K, in small ordered cells, from structures that the learned potential PET-MAD proposed. Each functional has its own relaxations. A ferroelectric cell's permittivity is that of one frozen domain. So a dopant or strain that makes it more polar can lower it here, and yet raise it at room temperature, by bringing the Curie point nearer. No such permittivity has a check against measurements. Of the checks against measurements that bear on such cells, r²SCAN+rVV10 passed 1 and missed 2, as the members' records say. Undoped rutile TiO₂ is much too soft here. Its permittivity in r²SCAN+rVV10 is about 270 along a and 440 along c, against a measured 90 and 167 at room temperature, and 115 and 251 at 4 K (Samara and Peercy). So it probably turns polar too readily with strain or dopants. In PBEsol even the stress-free crystal distorts, by its vibration at (½, ½, ¼), which the real one doesn't."}, {"for": ["n = 1 in 16 formula units, Ti₁₄DyTaO₃₂", "n = 1 in 8 formula units, Ti₆DyTaO₁₆"], "about": "DFT in VASP at 0 K, in small ordered cells, from structures that the learned potential PET-MAD proposed. Each functional has its own relaxations. A ferroelectric cell's permittivity is that of one frozen domain. So a dopant or strain that makes it more polar can lower it here, and yet raise it at room temperature, by bringing the Curie point nearer. No such permittivity has a check against measurements. Of the checks against measurements that bear on such cells, r²SCAN+rVV10 passed 1 and missed 3, as the members' records say. It missed the check of changes with doping and alloying. A doped cell is one arrangement in one shape of cell, either of which can decide the sign of a change. Undoped rutile TiO₂ is much too soft here. Its permittivity in r²SCAN+rVV10 is about 270 along a and 440 along c, against a measured 90 and 167 at room temperature, and 115 and 251 at 4 K (Samara and Peercy). So it probably turns polar too readily with strain or dopants. In PBEsol even the stress-free crystal distorts, by its vibration at (½, ½, ¼), which the real one doesn't."}], "members": [{"member": "n = 0", "note": "Its own record lists a doubt.", "LDA": 4.1}, {"member": "n = 1 in 16 formula units, Ti₁₄DyTaO₃₂", "note": "By formal charges, its ions' shifts give a polarisation in µC/cm² of 8.2 in r²SCAN+rVV10, 13.5 in PBEsol and 4.7 in the LDA. Its own record lists a doubt.", "LDA": 1.4}, {"member": "n = 1 in 8 formula units, Ti₆DyTaO₁₆", "note": "As the cell repeats, its added Dy and Ta atoms form endless rows of sites under 4.7 Å apart. By formal charges, its ions' shifts give a polarisation in µC/cm² of 4.2 in r²SCAN+rVV10, 5.7 in PBEsol and 3.1 in the LDA. Its own record lists a doubt.", "LDA": 8.8}], "agreement": {"margin": 0.3, "all methods": {"on_each_member's_sign": {"agree": 3, "disagree": 0}, "on_each_pair's_order": {"agree": 2, "disagree": 1}}}}, {"quantity": "the permittivity between fields of ±1 MV/cm along the most polarisable axis", "methods_and_checks": [{"for": ["n = 0"], "about": "DFT in VASP at 0 K, in small ordered cells, from structures that the learned potential PET-MAD proposed. Each functional has its own relaxations. Of the checks against measurements that bear on such cells, r²SCAN+rVV10 passed none and missed 1, as the members' records say."}, {"for": ["n = 1 in 16 formula units, Ti₁₄DyTaO₃₂", "n = 1 in 8 formula units, Ti₆DyTaO₁₆"], "about": "DFT in VASP at 0 K, in small ordered cells, from structures that the learned potential PET-MAD proposed. Each functional has its own relaxations. Of the checks against measurements that bear on such cells, r²SCAN+rVV10 passed none and missed 1, as the members' records say. A doped cell is one arrangement in one shape of cell, either of which can decide the sign of a change."}], "members": [{"member": "n = 0", "note": "Its own record lists a doubt.", "LDA": 272.0}, {"member": "n = 1 in 16 formula units, Ti₁₄DyTaO₃₂", "note": "Its own record lists a doubt.", "LDA": 184.0}, {"member": "n = 1 in 8 formula units, Ti₆DyTaO₁₆", "note": "As the cell repeats, its added Dy and Ta atoms form endless rows of sites under 4.7 Å apart. Its own record lists a doubt.", "LDA": 108.0}], "agreement": {"margin": 8.2, "all methods": {"on_each_member's_sign": {"agree": 3, "disagree": 0}, "on_each_pair's_order": {"agree": 3, "disagree": 0}}}}, {"quantity": "the gap, in eV", "methods_and_checks": [{"for": ["n = 0"], "about": "DFT in VASP at 0 K, in small ordered cells, from structures that the learned potential PET-MAD proposed. Each functional has its own relaxations, but for the hybrids and any G₀W₀, which are on the r²SCAN+rVV10 structures. Of the checks against measurements that bear on such cells, HSE06 passed 1 and missed none, as the members' records say."}, {"for": ["n = 1 in 16 formula units, Ti₁₄DyTaO₃₂", "n = 1 in 8 formula units, Ti₆DyTaO₁₆"], "about": "DFT in VASP at 0 K, in small ordered cells, from structures that the learned potential PET-MAD proposed. Each functional has its own relaxations, but for the hybrids and any G₀W₀, which are on the r²SCAN+rVV10 structures. Of the checks against measurements that bear on such cells, HSE06 passed 1 and missed none, as the members' records say. A doped cell is one arrangement in one shape of cell, either of which can decide the sign of a change."}], "members": [{"member": "n = 0", "note": "Its own record lists a doubt.", "LDA": 1.84, "HSE06": 3.4, "dielectric-dependent hybrid": 3.0, "G₀W₀": 3.56}, {"member": "n = 1 in 16 formula units, Ti₁₄DyTaO₃₂", "note": "Its own record lists a doubt.", "LDA": 1.79, "HSE06": 3.38, "dielectric-dependent hybrid": 3.07}, {"member": "n = 1 in 8 formula units, Ti₆DyTaO₁₆", "note": "As the cell repeats, its added Dy and Ta atoms form endless rows of sites under 4.7 Å apart. Its own record lists a doubt.", "LDA": 2.02, "HSE06": 3.61, "dielectric-dependent hybrid": 3.44}], "agreement": {"margin": 0.02, "all methods": {"on_each_member's_sign": {"agree": 3, "disagree": 0}, "on_each_pair's_order": {"agree": 2, "disagree": 1}}}}]}